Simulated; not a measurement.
{"formula": "BaCaMgSbP", "space_group": "Cmc2_1", "property": "point defect", "of": {"defect": "C on Sb's site"}, "method": {"name": "DD-RSH-CAM supercell at one k-point, with the atoms held where r²SCAN+rVV10 left them after a search in PBEsol, and corrected for its size", "program": "VASP 6.6.1, with our DFT code for the band gap and the permittivities, and pydefect 0.10.1 for the correction", "known_error": "Four deep acceptors' levels were 0.4 to 1.2 eV deeper than measured."}, "notes": ["Charges from +3 to −1 were calculated, in a supercell of 50 atoms whose images lie 11.8 Å apart. There, at one mean-value k-point, away from Γ, VASP relaxed 17 defect structures with PBEsol, and then, with r²SCAN+rVV10, the best at each charge that the defect held. A relaxation stops, often at its first step in the second functional, once it is predicted to gain under 4 meV more in the first or 8 meV in the second, and that gain is counted. One that runs out of steps may have up to 50 meV left. The size correction (after Kumagai and Oba) uses a static permittivity of 13.8 to 16.6 by axis.", "VASP then ran DD-RSH-CAM on six of the defect's structures and on the perfect cell, with the atoms held. Those are the states that were stable in r²SCAN or might become so, and the hybrid hasn't tested any other charge. The valence-band top is the perfect cell's highest level, moved by r²SCAN's step from its k-point to the true top, and the gap of 1.4 eV is DD-RSH-CAM's by our DFT code. These values leave out spin–orbit coupling, which narrows the ground state's gap by 0.08 eV. DD-RSH-CAM's share of exact exchange falls from 100% at short range to 12% at long range, which is the inverse of the crystal's electronic permittivity, and is half way between at 0.4 Å.", "The remaining notes are on the crystal's structure and ground state.", "Without spin–orbit coupling, a narrow gap in r²SCAN+rVV10 of a compound of Sb, Te, Hg or Tl can be too wide as well as too narrow."], "caution": "Some of these results are doubtful; see the notes after them.", "structure": {"cell": {"a": 4.514, "b": 17.364, "c": 7.668}, "sites": [["Ba", "4a", 0, 0.2166, 0], ["Ca", "4a", 0, 0.0333, 0.3654], ["Mg", "4a", 0, 0.4073, 0.1951], ["Sb", "4a", 0, 0.4344, 0.5741], ["P", "4a", 0, 0.1574, 0.6087]], "relaxed_in": "r²SCAN+rVV10", "starting_structure": "a calculated one from the Open Quantum Materials Database"}, "values": {"host_band_gap_eV": 1.42}, "ground_state": {"method": "r²SCAN+rVV10", "program": "our DFT code", "energy_above_hull_meV_per_atom": 21, "magnetic_order": "none"}, "notes_on_the_results": {"notes": ["At a charge of +1 it was run only without spin, between two states that have spin. So a lower state there may have been missed, and the level that skips it isn't settled.", "As the Fermi level rises through the gap, the defect's charge seems to go from +2 to 0, then −1. (+2/0) isn't settled, and came out 0.33 eV above the valence-band top and 1.09 eV below the conduction-band bottom. It takes more than one electron at once, but there the charge +1 lies 0.05 eV higher, so near that a negative U isn't shown. (0/−1) lies 1.02 eV above the valence-band top and 0.40 eV below the conduction-band bottom.", "Counting from the valence-band top, the study from r²SCAN+rVV10's energies, in HSE06's gap of 1.3 eV, has (+2/0) at 0.11 eV; (0/−1) at 0.78 eV. That puts (+2/0) 1.18 eV and (0/−1) 0.52 eV below HSE06's conduction-band bottom.", "At a charge of −1, it has 2 Mg at 2.23 to 2.30 Å, 4 Ca at 2.65 to 3.16 Å and 1 Ba at 3.70 Å, where Sb had 2 Mg at 2.90 to 2.94 Å, 4 Ca at 3.22 to 3.26 Å and 2 Ba at 3.51 Å (of which 1 Ba is now 3.78 Å away), and lies 0.6 Å off the site. At a charge of 0, with one unpaired electron and 75% of the atoms' spin on one C, it has 2 Mg at 2.27 Å and 2 Ca at 2.61 to 2.64 Å, where Sb had 2 Mg at 2.90 to 2.94 Å, 4 Ca at 3.22 to 3.26 Å and 2 Ba at 3.51 Å (of which 2 Ba are now 3.80 Å away and 2 Ca are now 3.50 Å away), and lies 0.8 Å off the site. At a charge of +2, with one unpaired electron and 69% of the atoms' spin on one C, it has 2 Mg at 2.18 to 2.29 Å, 1 Sb at 2.27 Å and 2 Ca at 2.48 Å, where Sb had 2 Mg at 2.90 to 2.94 Å, 4 Ca at 3.22 to 3.26 Å and 2 Ba at 3.51 Å (of which 2 Ba are now 4.68 to 4.71 Å away and 2 Ca are now 4.54 Å away), and lies 2.0 Å off the site.", "At a charge of +2 it has moved so far that it is really an interstitial beside a vacancy. Only the nearest neighbours are listed, so longer bonds may be left out."]}, "run_times": {"this_property": ["Our DFT code, r²SCAN DFPT permittivity and Born charges with their ground state (10 atoms, 80 k-points, 270-point k-mesh for the density and further k-points of its own for the field's response): 75 s on 16 vCPUs (AMD EPYC).", "Our DFT code, RPA@r²SCAN dielectric matrix at one q-point with its ground state (10 atoms, 3 k-points, 1,254 empty bands, 150 eV screening cutoff): 55 s on 16 vCPUs (Intel Xeon).", "Our DFT code, DD-RSH-CAM single point (10 atoms, 48 k-points): 2.7 min on 16 vCPUs (Intel Xeon).", "Our DFT code, DD-RSH-CAM's screened stand-in single point with band energies (10 atoms, 48 k-points, bands at 1 k-point): 2.1 min on 16 vCPUs (Intel Xeon).", "Our DFT code, r²SCAN single point, 2 runs (10 atoms): 9 s (36 k-points) and 18 s (160 k-points) on 4 vCPUs (AMD EPYC).", "Our DFT code, r²SCAN single point with band energies, 2 runs (10 atoms, 36 k-points): 15 s (bands at 17 k-points) and 26 s (bands at 62 k-points) on 4 vCPUs (AMD EPYC).", "Our DFT code, HSE06 single point with band energies (10 atoms, 48 k-points, bands at 1 k-point): 1.9 min on 16 vCPUs (Intel Xeon).", "Our DFT code, r²SCAN single point with band energies (10 atoms, 80 k-points, bands at 4 k-points): 23 s on 4 vCPUs (Intel Xeon).", "Our DFT code, r²SCAN DFPT Γ-point phonons, permittivity and Born charges with their ground state (10 atoms, 80 k-points, 270-point k-mesh for the density and further k-points of its own for the field's response): 2.5 min on 16 vCPUs (Intel Xeon).", "pydefect, finite-size charge corrections, 28 runs: 1 to 3 s each on 4 vCPUs, summing to 66 s.", "Its runs, timed or not, include those on the perfect crystal, and the semilocal search for the defect's structures."]}}